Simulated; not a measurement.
{"formula": "ZnTe", "space_group": "F-43m", "property": "point defect", "of": {"defect": "O on Te's site"}, "method": {"name": "HSE06 supercell at one k-point, with the atoms held where r²SCAN+rVV10 left them after a search in PBEsol, and corrected for its size", "program": "VASP 6.6.1, with our DFT code for the band gap and the permittivities, and pydefect 0.10.1 for the correction", "known_error": "This sort of defect wasn't checked systematically, but donors' levels deeper than 0.1 eV were 0.3 eV from measured ones on average, and anion vacancies' 0.5 eV."}, "notes": ["Charges from +2 to −2 were calculated, in a supercell of 54 atoms whose images lie 12.9 Å apart. There, at one mean-value k-point, away from Γ, VASP relaxed 16 defect structures with PBEsol, and then, with r²SCAN+rVV10, the best at each charge that the defect held. A relaxation stops, often at its first step in the second functional, once it is predicted to gain under 4 meV more in the first or 8 meV in the second, and that gain is counted. One that runs out of steps may have up to 50 meV left. The size correction (after Kumagai and Oba) uses a static permittivity of 10.3.", "An electron that might trap itself beside it wasn't sought. Only the nearest neighbours are listed, so longer bonds may be left out.", "The remaining notes are on the crystal's structure and ground state.", "The gap in r²SCAN+rVV10 is typically 20 to 30% too narrow, by our tests.", "With spin–orbit coupling a gap in r²SCAN+rVV10 is usually too narrow, so it needn't be nearer the real one than the gap without."], "caution": "Some of these results are doubtful; see the notes after them.", "values": {"host_band_gap_eV": 2.32, "stable_charges": [0, -1, -2], "transition_levels": [{"charges": "0/-1", "above_valence_band_eV": 1.84, "below_conduction_band_eV": 0.48}, {"charges": "-1/-2", "above_valence_band_eV": 2.22, "below_conduction_band_eV": 0.1}]}, "structure": {"cell": {"a": 6.082}, "sites": [["Zn", "4a", 0, 0, 0], ["Te", "4c", 0.25, 0.25, 0.25]], "relaxed_in": "r²SCAN+rVV10", "starting_structure": "a calculated one from the Materials Project"}, "ground_state": {"method": "r²SCAN+rVV10", "program": "our DFT code", "energy_above_hull_meV_per_atom": 0, "magnetic_order": "none"}, "notes_on_the_results": {"notes": ["VASP then ran HSE06 on three of the defect's structures and on the perfect cell, with the atoms held. Those are the states that were stable in r²SCAN or might become so, and the hybrid hasn't tested any other charge. The valence-band top is the perfect cell's highest level, moved by r²SCAN's step from its k-point to the true top, and the gap of 2.3 eV is HSE06's by our DFT code. These values leave out spin–orbit coupling, which narrows the ground state's gap by 0.28 eV.", "As the Fermi level rises through the gap, the defect's charge goes from 0 to −1, then −2. (0/−1) lies 1.84 eV above the valence-band top and 0.48 eV below the conduction-band bottom. (−1/−2) lies 2.22 eV above the valence-band top and 0.10 eV below the conduction-band bottom. No positive state was found to be stable in the gap.", "Counting from the valence-band top, the study from r²SCAN+rVV10's energies, in the same gap, has (0/−1) at 1.62 eV; (−1/−2) at 2.03 eV.", "At a charge of 0, it has 3 Zn at 1.96 Å, where Te had 4 Zn at 2.63 Å (of which 1 Zn is now 3.77 Å away), and lies 0.5 Å off the site. At a charge of −1, with one unpaired electron and 51% of the atoms' spin on four Zn and one O, it has 4 Zn at 2.07 Å, where Te had 4 Zn at 2.63 Å. At a charge of −2, it has 4 Zn at 2.02 to 2.05 Å, where Te had 4 Zn at 2.63 Å.", "That near the conduction-band bottom, and at so high a charge, (−1/−2) may not lie in the gap at all, given the error of the correction for the cell's size.", "The remaining notes are on the crystal's structure and ground state.", "The crystal's relaxation began in space group P3_1 with 6 atoms in the primitive cell, and ended within 0.03 Å of the higher symmetry of space group F-43m."]}, "run_times": {"this_property": ["Our DFT code, r²SCAN single point, 2 runs (2 atoms): 4 s (6×6×6 k-mesh) and 6 s (9×9×9 k-mesh) on 4 vCPUs.", "Our DFT code, r²SCAN single point with band energies, 3 runs (2 atoms): from 5 s (7×7×7 k-mesh, bands at 4 k-points) to 7 s (6×6×6 k-mesh, bands at 45 k-points) on 4 vCPUs (AMD EPYC), summing to 18 s.", "Our DFT code, HSE06 single point with band energies (2 atoms, 6×6×6 k-mesh, bands at 3 k-points): 13 s on 16 vCPUs (AMD EPYC).", "Our DFT code, r²SCAN DFPT Γ-point phonons, permittivity and Born charges with their ground state (2 atoms, 7×7×7 k-mesh, further k-points of its own for the field's response): 16 s on 4 vCPUs (AMD EPYC).", "pydefect, finite-size charge corrections, 19 runs: 2 to 3 s each on 4 vCPUs, summing to 45 s.", "Its runs, timed or not, include those on the perfect crystal, and the semilocal search for the defect's structures."]}}